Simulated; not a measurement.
{"formula": "CaPd4Ga2", "space_group": "P4_2/mnm", "property": "plasma frequency and Fermi velocity", "method": {"name": "r²SCAN", "program": "The DFT code and BoltzTraP2 26.3.1", "known_error": "In our tests on 28 metals, its plasma frequencies missed the measured ones by 13% in the median and were mostly too high, most of all in the magnets Fe and FeSn, at 1.7 and 2.6 times the measured."}, "notes": ["BoltzTraP2 interpolated the bands from 236 irreducible k-points. The sums over the Fermi surface are at 300 K, without spin–orbit coupling. The plasma frequency is Drude's, unscreened. All electrons are taken to have one mean free path λ, which isn't calculated. Correlations that make electrons heavier are left out."], "values": {"plasma_frequency_eV": 4.52, "rms_fermi_velocity_1e5_m_per_s": 5.98, "resistivity_times_mean_free_path_1e-16_ohm_m2": 15.5, "lowest_plasma_frequency_eV": 4.13, "highest_plasma_frequency_eV": 5.22, "resistivity_times_mean_free_path_along_best_axis_1e-16_ohm_m2": 11.6, "resistivity_times_mean_free_path_along_worst_axis_1e-16_ohm_m2": 18.7}, "structure": {"cell": {"a": 7.827, "c": 3.923}, "sites": [["Ca", "2a", 0, 0, 0], ["Pd", "8i", 0.1672, 0.579, 0], ["Ga", "4f", 0.2742, 0.2742, 0]], "relaxed_in": "r²SCAN", "starting_structure": "a calculated one from the Alexandria database"}, "ground_state": {"method": "r²SCAN", "program": "dft", "energy_above_hull_meV_per_atom": 40, "magnetic_order": "none"}, "notes_on_the_results": {"notes": ["The plasma frequency is 4.13 eV in the ab plane and 5.22 along c, with a root mean square of 4.52. On their own k-mesh, these sums have 0.38 states per eV and atom at the Fermi level.", "The resistivity times λ is 18.7 × 10⁻¹⁶ Ω m² in the ab plane and 11.6 along c, with a harmonic mean of 15.5."]}, "run_times": {"this_property": ["r²SCAN single point with band energies (14 atoms, 180 k-points, bands at 42 k-points): 33 s on 4 vCPUs (AMD EPYC).", "r²SCAN single point with band energies, 4 runs (14 atoms, 180 k-points): from 9 s (bands at 100 k-points) to 20 s (bands at 320 k-points) on 16 vCPUs (AMD EPYC), summing to 61 s.", "BoltzTraP2, band interpolation and Boltzmann transport, 3 runs (14 atoms, 8 bands): from 5 s (42 irreducible k-points) to 8 s (236 irreducible k-points) on 4 vCPUs (AMD EPYC), summing to 18 s.", "Together these used 20 vCPU-minutes."]}}